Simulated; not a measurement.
{"formula": "K3BiPu2Te6", "space_group": "C2/m", "property": "relaxed structure and formation energy", "method": {"name": "r²SCAN+rVV10", "program": "dft", "known_error": "On compounds of Pa to Cm in our tests, with or without rVV10, it missed over 50 measured formation enthalpies by 0.07 to 0.08 eV per atom and 147 volumes by 2.2% on average."}, "notes": ["A learned potential took the relaxation's first steps, and DFT finished it. No distortion of lower symmetry was looked for, except any that an order of spins or orbitals brings, so the crystal may be unstable against one.", "The values with spin–orbit coupling rest on a further run, with no atom moved and the spins started along c. All the others leave it out. With Pa to Cm we haven't tested the coupling's effect on the formation energy against measurement, and it can differ much between functionals and between programs.", "The hull is built from a list of measured and predicted phases of these elements, in the same method. Most of those were relaxed by a learned potential and then loosely by DFT, which in a few left the potential's cell as it was.", "In our tests the cohesive energies of Th to Cm missed by up to 1 eV per atom.", "Without spin–orbit coupling, which lowers free atoms of Tl, Pb, Bi and Po, the cohesive energy is too high.", "The density takes Pu's mass number as 244.", "A label such as K1 counts that element's sites, in the structure's order.", "The formation energy is relative to bcc K, rhombohedral Bi, distorted δ-Pu (not its usual form, antiferromagnetic in r²SCAN+rVV10, unlike the real metal) and trigonal Te.", "Our list of phases has no other structure of this formula, so none was compared.", "A partly filled 5f shell has several states in r²SCAN, and a calculation can end in one that is up to 0.1 eV per atom above the lowest, with another gap and another ranking of the magnetic orders.", "The moments on plutonium are the spins alone, without the orbital moment, which opposes the spin and is usually as large or larger. The real moments on plutonium, and their order, may be quite different, or they may vanish. With five 5f electrons plutonium's real moment is about 1 μB at most, and with six it is zero, so a larger spin here doesn't mean a larger real moment.", "Plutonium has no stable isotope, so this crystal is radioactive.", "Its gap is called direct or indirect in the zone of the magnetic cell, which is twice as large as the crystal's primitive cell and folds its bands.", "With moments on an open 5f shell, the gap in r²SCAN+rVV10 was typically one to two thirds of HSE06's in our tests, both without spin–orbit coupling, which may narrow them.", "With spin–orbit coupling a gap in r²SCAN+rVV10 is usually too narrow, so it needn't be nearer the real one than the gap without.", "r²SCAN+rVV10 can choose the wrong magnetic order, or give one to a crystal that really has none."], "caution": "Some of these results are doubtful; see the notes after them.", "structure": {"cell": {"a": 7.878, "b": 13.861, "c": 8.482, "beta": 108.48}, "sites": [["K", "2a", 0, 0, 0], ["K", "4g", 0, 0.3338, 0], ["Bi", "2d", 0, 0.5, 0.5], ["Pu", "4h", 0, 0.1667, 0.5], ["Te", "4i", 0.2372, 0, 0.7143], ["Te", "8j", 0.2379, 0.3342, 0.7142]], "relaxed_in": "r²SCAN+rVV10", "before_relaxation": {"source": "a calculated one from the Alexandria database", "space_group": "C2/m", "cell": {"a": 7.945, "b": 13.76, "c": 8.629, "beta": 107.84}, "sites": [["K", "2a", 0, 0, 0], ["K", "4g", 0, 0.3355, 0], ["Bi", "2d", 0, 0.5, 0.5], ["Pu", "4h", 0, 0.1669, 0.5], ["Te", "4i", 0.2322, 0, 0.7095], ["Te", "8j", 0.2388, 0.3313, 0.7102]]}}, "values": {"formation_energy_eV_per_atom": -1.212, "energy_above_hull_meV_per_atom": 3, "cohesive_energy_eV_per_atom": 3.52, "band_gap_eV": 0.75, "gap_is_direct": true, "least_direct_gap_eV": 0.75, "density_g_per_cm3": 5.97, "volume_Å3_per_atom": 36.6, "magnetic_order": "antiferromagnetic", "kind_of_order_is_decided_in_this_method": null, "net_moment_μB_per_formula_unit": 0.0, "formation_energy_with_spin_orbit_eV_per_atom": -1.17, "band_gap_with_spin_orbit_eV": 0.62, "dimensions_of_bonding": 3, "is_polar": false, "nearest_neighbours_Å": {"Bi–Te": 3.15, "Pu–Te": 3.15, "K–Te": 3.5}, "neighbours": {"K1": "6 Te at 3.50 Å [KTe₆ octahedron, angles 81 to 99°]", "K2": "6 Te (4 at 3.50 and 2 at 3.52 Å) [KTe₆ octahedron, angles 81 to 99°]", "Bi": "6 Te (4 at 3.15 and 2 at 3.16 Å) [BiTe₆ octahedron, angles 86 to 94°]", "Pu": "6 Te (2 at 3.15, 2 at 3.16 and 2 at 3.17 Å) [PuTe₆ octahedron, angles 86 to 94°]", "Te1": "1 Bi at 3.16 Å, 2 Pu at 3.16 Å and 3 K at 3.50 Å", "Te2": "1 Bi at 3.15 Å, 2 Pu at 3.15 and 3.17 Å and 3 K (2 at 3.50 and 1 at 3.52 Å)"}, "lowest_mixture_of_other_formulas": [{"formula": "KPuTe2", "space_group": "R-3m", "share_of_atoms": 0.667, "formation_energy_eV_per_atom": -1.457, "structure_is_from": "Alexandria"}, {"formula": "KBiTe2", "space_group": "R-3m", "share_of_atoms": 0.333, "formation_energy_eV_per_atom": -0.729, "structure_is_by_analogy": true}], "energy_above_that_mixture_meV_per_atom": 3}, "notes_on_the_results": {"notes": ["Through its 6 Te, Bi shares edges with 6 Pu. Through its 6 Te, Pu shares edges with 3 Bi and 3 Pu. That count leaves out K.", "Spin–orbit coupling changes the gap by at most a third, and on average narrows the direct gaps by under a third of the least one, so the bands are taken not to be inverted by it. Its band edges weren't searched for again with spin–orbit coupling, so its gap with that may be too wide.", "A run with spin–orbit coupling can settle in several states, so it was started both afresh and from the saved density of a run without the coupling. The start from the density gives the values with the coupling, since it ended 9 meV per Pu atom below the fresh start, which had a gap of 0.68 eV. These starts can't rule out a still lower state. Each run that read the density was on the DFT code, and its time includes a repeat of the run that saved it."]}, "run_times": {"relaxation_and_ground_state": ["The learned potential PET-OMat, first guess at the structure, which DFT may not use (12 atoms): 11 s on 4 vCPUs (AMD EPYC).", "r²SCAN+rVV10 single point (12 atoms, 3×3×3 k-mesh, spin-polarised): 2.8 min on 4 vCPUs (Intel Xeon).", "r²SCAN+rVV10 single point, 15 runs (spin-polarised): from 31 s (12 atoms, 45 k-points, light settings) to 40 min (24 atoms, 50 k-points) on 16 vCPUs, summing to 77 min.", "r²SCAN+rVV10 relaxation, 5 runs (spin-polarised): from 5.9 min (24 atoms, 48 k-points, 2 steps) to 15 min (12 atoms, 100 k-points, 10 steps) on 16 vCPUs, summing to 46 min.", "r²SCAN+rVV10 relaxation, 3 runs (24 atoms, spin-polarised): from 35 min (48 k-points, 4 steps) to 39 min (50 k-points, 2 steps) on 32 vCPUs (Intel Xeon), summing to 1.9 h.", "r²SCAN+rVV10 relaxation, with its SCF unconverged (24 atoms, 48 k-points, spin-polarised): 13 min on 16 vCPUs (Intel Xeon).", "r²SCAN+rVV10 single point with band energies, 3 runs (24 atoms, spin-polarised): from 1.8 min (20 k-points, bands at 12 k-points) to 8.7 min (48 k-points, bands at 86 k-points) on 16 vCPUs (Intel Xeon), summing to 14 min.", "r²SCAN+rVV10+SOC single point with band energies, 2 runs (24 atoms, 20 k-points, bands at 12 k-points): 25 to 35 min each on 16 vCPUs (Intel Xeon).", "Together these used 116 vCPU-hours."]}}